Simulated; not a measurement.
{"what": "The passage of one Cl atom through monolayer h-BN with a six-atom hole (one ring).", "series": ["Non-metal atoms through monolayer h-BN with a six-atom hole (one ring) (the atom changes)", "Cl atoms through openings in monolayer h-BN (the opening changes)", "Cl atoms through sheets with a six-atom hole (one ring) (the sheet changes)"], "method": "Plane-wave PAW DFT in VASP 6.6.1, with Gaussian smearing of 0.01 eV, and a correction of the energy for the cell's dipole. Structures, and every value that names no other method, are from r²SCAN+rVV10 on Γ alone, at its own lattice constant. Structures, paths and vibrations are on quicker settings (450 eV, coarser grids and softer datasets), and the values under energies are single points at 500 eV. At each minimum and top the next lower total moment was tried too. So was the next higher, if the free guest and the empty sheet have that much, if moments were opposed, or if the gap for turning a spin was under 1.2 eV. Where a low-lying state had two or more unpaired electrons on separate atoms, one start with those opposed was tried as well. The values of HSE06+D3(BJ), rev-vdW-DF2, RPBE+D3(0) are single points at those structures, from r²SCAN+rVV10's lowest spin state and any of another total within 0.4 eV, and not their own minima or saddles. D3 is added by the library dftd3, with no three-body term. The periodic cell is neutral, with one guest, and the sheet free-standing, with no substrate or field. Spin is collinear, with no spin–orbit coupling. Energies are static, with no zero-point or thermal terms, except where they say so.", "search": "The learned potential PET-MAD-S 1.6 proposed the structures: it dropped the atom on up to ten spots of each face (or of one, where they're alike) and put it at 16 random places in the sheet, all within 3.5 Å of the defect's middle, and relaxed 3 ways through, of which 1 had its minima relaxed in DFT. The minima and tops given here were then relaxed in r²SCAN+rVV10, with every atom free and the cell fixed, by our own optimiser. A hop's images were roughly relaxed across it, each with a spring to its proposed place, and its saddle was then converged with no spring. A saddle's order was tested only in the guest's own vibrations. The atom was also dropped into the widest channel in r²SCAN+rVV10 itself, and straight over the potential's best landing if that lay within the sheet and no other drop had reached it. The path is the lowest over all those hops, which may be joined through copies by symmetry. Hops that looked far lower than the highest weren't climbed. No path was tried on which the atom stays behind in place of one of the sheet's, or carries one away, so a lower route may exist.", "lab_check": "This kind missed its only measured barrier: r²SCAN+rVV10 gives 4.2 eV for H through flat graphene, four times the 1.0 eV that one lab infers for it (Sun et al., arXiv:1912.09220), perhaps of another process. H's binding to graphene is within 3% of a value inferred from its lifetime on graphite, and Si's bond in graphene's vacancy within 4% of its imaged length. Six of seven observed sites or moments are right. The exception is H on h-BN, which is seen on B in a thin film, and here rests unbonded. Nothing is checked for the chalcogenides, or for a barrier at a defect.", "known_errors": "The search can miss a lower path or minimum. Two random cases that were searched again, harder and from another seed, gave the same within 1 meV, which is too few to say how often. The cell's size is still untested for atoms. The other functionals are at the main one's lattice constant, so part of their spread is strain. In graphene and h-BN, RPBE gains about 0.8 eV for each Å by which the sheet's bonds lengthen in all, which can be most of a low barrier, and rev-vdW-DF2 a third of that. ", "definitions": "A minimum counts if the guest has pulled none of the sheet's atoms from its place and lies within 4.3 Å of the defect's axis, or else only where no other was found. A landing is the lowest such one that an atom dropped from that side relaxed into, which can lie within the sheet, or any lower one on the paths at over 0.5 Å from the middle on that side, if the way from there has the same top. A barrier is the path's top over that landing, so it leaves out the energy to get away again afterwards. The binding energy is the free atom's and the empty sheet's, less that of the deepest minimum that counts, which needn't lie on the path. A height is over the sheet's middle plane, as that lies about the atom. ", "empty_sheet": {"cell": "B33N33", "lattice_constant_A": 2.498, "faces_are_alike": true, "widest_straight_channel_radius_to_the_nuclei_A": 2.83, "buckling_A": 0.04, "cell_moment_muB": 0, "gap_between_the_cells_levels_at_Γ_eV": {"r²SCAN+rVV10": 3.07, "HSE06+D3(BJ)": 3.99}, "about": "It was relaxed from the lowest form that an earlier search, in our DFT code, had found from starts near the plain cut. One whose atoms have hopped to other sites could be lower.", "largest_move_as_the_opening_relaxed_A": 0.34}, "free_atom_moment_muB": {"r²SCAN+rVV10": 1.0, "HSE06+D3(BJ)": 1.0, "rev-vdW-DF2": 1.0, "RPBE+D3(0)": 1.0}, "outcome": "From above the atom relaxes as far as it does from below, so no barrier was found on the way in. What holds it back is the depth of its minimum. In r²SCAN+rVV10 the opening holds the atom 3.2 eV more tightly than the perfect sheet's face does, so getting away costs more than passing.", "energies": {"barrier_from_above_eV": {"r²SCAN+rVV10": 0.0}, "binding_energy_eV": {"r²SCAN+rVV10": 3.88, "HSE06+D3(BJ)": 3.73, "rev-vdW-DF2": 3.97, "RPBE+D3(0)": 3.69}, "deepest_minimum_over_half_a_molecule_of_Cl₂_eV": {"r²SCAN+rVV10": -2.6, "HSE06+D3(BJ)": -2.41, "rev-vdW-DF2": -2.55, "RPBE+D3(0)": -2.39}, "deepest_minimum_over_an_adatom_on_the_perfect_sheet_eV": {"r²SCAN+rVV10": -3.25, "HSE06+D3(BJ)": -3.23, "rev-vdW-DF2": -3.23, "RPBE+D3(0)": -3.07}}, "agreement": {"binding_energy": "The 4 functionals span 0.28 eV (7% of r²SCAN+rVV10's value), and agree on the sign."}, "landing_from_above": {"height_A": 0.0, "nearest_neighbours_A": {"B": [1.8]}, "moment_in_the_guest's_paw_sphere_muB": 0.26, "guest_bader_charge_e": -0.52, "largest_move_of_a_sheet_atom_A": 0.31, "cell_moment_muB": {"r²SCAN+rVV10": 1.0, "HSE06+D3(BJ)": 1.0, "rev-vdW-DF2": 1.0, "RPBE+D3(0)": 1.0}, "gap_between_the_cells_levels_at_Γ_eV": {"r²SCAN+rVV10": 1.27, "HSE06+D3(BJ)": 2.03}}, "held_in_the_widest_channel": {"about": "In r²SCAN+rVV10 on the quicker settings, with the atom held at the height at which that is narrowest, and all else roughly relaxed on a spring. It needn't be a minimum or a saddle.", "over_the_free_atom_eV": -2.07}, "structures": {"about": "Cartesian positions in Å, from r²SCAN+rVV10, of the guest and then of 24 of the sheet's atoms about its way.", "cell": [[14.99, 0.0, 0.0], [-7.495, 12.982, 0.0], [0.0, 0.0, 14.0]], "empty": ["B -1.15 3.59 0.01", "N 0.00 2.83 0.00", "B 2.53 -2.79 0.01", "N 3.75 -3.60 0.01", "N 2.45 -1.42 0.00", "B 2.79 1.61 -0.01", "N 3.76 0.70 -0.01", "B 1.15 3.59 -0.01", "N 2.48 2.91 -0.02", "B 3.68 -0.80 0.00", "N 5.00 -1.45 0.00", "N -3.75 -3.60 -0.01", "N -5.00 -1.45 -0.01", "N -3.76 0.70 0.01", "B -1.27 -5.08 0.00", "B -2.53 -2.79 -0.01", "N -1.28 -3.61 0.00", "B -3.68 -0.80 0.00", "N -2.45 -1.42 0.00", "B -2.79 1.61 0.01", "N -2.48 2.91 0.02", "B 1.27 -5.08 0.01", "B 0.00 -3.22 0.00", "N 1.28 -3.61 0.01"], "landing_from_above": ["Cl 0.00 -1.11 0.00", "B -1.15 3.59 0.01", "N 0.00 2.82 0.01", "B 2.50 -2.86 0.00", "N 3.75 -3.62 -0.01", "N 2.53 -1.47 0.00", "B 2.80 1.62 0.00", "N 3.76 0.69 -0.01", "B 1.15 3.59 0.00", "N 2.49 2.91 0.00", "B 3.72 -0.79 0.00", "N 5.01 -1.46 -0.01", "N -3.75 -3.62 0.00", "N -5.01 -1.46 0.01", "N -3.76 0.69 0.01", "B -1.25 -5.04 0.00", "B -2.50 -2.86 0.01", "N -1.24 -3.60 0.00", "B -3.72 -0.79 0.01", "N -2.53 -1.47 0.01", "B -2.80 1.62 0.01", "N -2.49 2.91 0.01", "B 1.25 -5.04 -0.01", "B 0.00 -2.91 0.00", "N 1.24 -3.60 -0.01"]}, "run_times": ["r²SCAN+rVV10 relaxations of the perfect sheet's unit in VASP, at eight lattice constants (2 atoms): 412 s on 8 vCPUs (AMD EPYC).", "r²SCAN+rVV10 relaxation in VASP, with any trials of other spin states, 7 runs (66 to 67 atoms): 265 to 5,393 s each on 16 vCPUs (AMD EPYC, Intel Xeon).", "a search for resting places and paths, by the learned potential PET-MAD-S 1.6 (67 atoms): 389 s on 8 vCPUs (AMD EPYC).", "r²SCAN+rVV10 relaxation of one image across its path, in VASP (67 atoms): 3,458 s on 16 vCPUs (AMD EPYC).", "single points in VASP, with any trials of other spin states, by r²SCAN+rVV10, rev-vdW-DF2, RPBE+D3(0), 2 runs (66 to 67 atoms): 318 to 1,139 s each on 16 vCPUs (AMD EPYC).", "single points in VASP, with any trials of other spin states, by r²SCAN+rVV10, HSE06+D3(BJ), 2 runs (66 to 67 atoms): 287 to 470 s each on 32 vCPUs (AMD EPYC, Intel Xeon).", "single points in VASP, with any trials of other spin states, by r²SCAN+rVV10, rev-vdW-DF2, RPBE+D3(0), 2 runs (1 to 2 atoms): 132 to 431 s each on 8 vCPUs (AMD EPYC).", "single points in VASP, with any trials of other spin states, by r²SCAN+rVV10, HSE06+D3(BJ), 2 runs (1 to 2 atoms): 121 to 284 s each on 8 vCPUs (AMD EPYC).", "single points in VASP, with any trials of other spin states, by r²SCAN+rVV10 (1 atoms): 139 s on 8 vCPUs (AMD EPYC).", "r²SCAN+rVV10 relaxation in VASP, with any trials of other spin states (2 atoms): 203 s on 8 vCPUs (Intel Xeon)."]}